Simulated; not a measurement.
{"formula": "LiBaInF6", "space_group": "P-31c", "property": "electric field gradients and quadrupole couplings", "method": {"name": "r²SCAN", "program": "dft", "known_error": "In our tests on 74 crystals, 83 quadrupole couplings of various elements lay typically 10% from the measured ones, and within 25% four times in five, though small ones can be far off."}, "notes": ["The gradients are for atoms at rest. Vzz is the tensor's principal value of largest size. A coupling is the size of eQVzz/h, for the isotope's tabulated quadrupole moment Q (Stone, IAEA, INDC(NDS)-0833, 2021).", "Spin–orbit coupling is left out, which can move the gradients at and beside In. In our tests it moved some heavy elements' by next to nothing, and Bi's in Bi₂Se₃ by over half.", "The remaining notes are on the crystal's structure and ground state.", "The gap of a halide in r²SCAN is typically 25 to 35% too narrow, by our tests."], "values": {"sites": {"Li": {"Vzz_1e21_V_per_m2": -0.051, "asymmetry": 0.0, "isotope": "7Li", "quadrupole_coupling_size_MHz": 0.049, "highest_NQR_line_MHz": 0.024}, "Ba": {"Vzz_1e21_V_per_m2": -6.84, "asymmetry": 0.0, "isotope": "137Ba", "quadrupole_coupling_size_MHz": 39.0, "highest_NQR_line_MHz": 19.5}, "In": {"Vzz_1e21_V_per_m2": 1.42, "asymmetry": 0.0, "Vzz_axis": "along c", "isotope": "115In", "quadrupole_coupling_size_MHz": 26.6, "highest_NQR_line_MHz": 4.43}, "F": {"Vzz_1e21_V_per_m2": 6.51, "asymmetry": 0.2}}}, "structure": {"cell": {"a": 5.411, "c": 11.264}, "sites": [["Li", "2c", "1/3", "2/3", 0.25], ["Ba", "2b", 0, 0, 0], ["In", "2d", "2/3", "1/3", 0.25], ["F", "12i", 0.0042, 0.3767, 0.1467]], "relaxed_in": "r²SCAN", "starting_structure": "a calculated one from the Alexandria database"}, "ground_state": {"method": "r²SCAN", "program": "dft", "energy_above_hull_meV_per_atom": 42, "magnetic_order": "none"}, "notes_on_the_results": {"notes": ["By Löwdin's projections, In's p orbital along the axis of Vzz holds 0.32 electrons, and the two across it 0.34 each on average. These counts move charge from anions to cations, so they compare only between sites with like neighbours, and to about 0.03 electron. In our tests an imbalance of under 0.2 electron followed the gradient poorly."]}, "run_times": {"this_property": ["r²SCAN single point with electric field gradients (18 atoms, 196 k-points): 17 s on 4 vCPUs (Intel Xeon).", "r²SCAN single point (18 atoms, 196 k-points): 31 s on 4 vCPUs (Intel Xeon).", "Together these used 3.2 vCPU-minutes."]}}